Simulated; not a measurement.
{"formula": "Ca3RhZn", "space_group": "Pmmn", "property": "Bader charges", "method": {"name": "r²SCAN, with Bader's analysis of the density", "program": "our DFT code", "known_error": "In our tests on over 100 crystals, our DFT code's and VASP's mean charges of an element differed by 0.01 e in the median, and by about 0.3 e at most, in perchlorates, where our DFT code's match a calculation with all the electrons."}, "notes": ["Sites are numbered by element in the order of the structure's list, and are given only where an element's atoms differ by 0.05 e or more.", "A Bader charge is not an oxidation state: in a salt it's usually smaller, and in an alloy it also counts how the atoms share the space.", "Our own script averages the atoms' charges, and gives any maximum of the density on a bond between two like atoms of a non-metal or metalloid to those atoms.", "Electrons between the atoms, as in an electride, count as an atom's unless the density has a maximum there."], "structure": {"origin_choice": 2, "cell": {"a": 4.34, "b": 9.223, "c": 6.618}, "sites": [["Ca", "2a", 0.25, 0.25, 0.2382], ["Ca", "4e", 0.25, 0.0543, 0.7788], ["Rh", "2b", 0.25, 0.75, 0.0545], ["Zn", "2b", 0.25, 0.75, 0.4264]], "relaxed_in": "r²SCAN", "starting_structure": "a calculated one from the Alexandria database"}, "values": {"mean_charges_e": {"Ca": 1.24, "Rh": -2.36, "Zn": -1.36}, "charges_of_unlike_sites_e": {"Ca1": 1.17, "Ca2": 1.27}, "mean_basin_volumes_Å3": {"Ca": 17.0, "Rh": 41.7, "Zn": 39.6}}, "ground_state": {"method": "r²SCAN", "program": "our DFT code", "energy_above_hull_meV_per_atom": 36, "magnetic_order": "none"}, "repeats": [{"of": "Bader's analysis", "report": ["The program critic2 divided VASP's r²SCAN density of our DFT code's structure among the atoms by Bader's method.", "Bader charges, in e, as each element's mean: Ca +1.23, Rh −2.34 and Zn −1.35.", "Where an element's atoms differ, their charges by site are: Ca1 +1.16 and Ca2 +1.26."]}], "run_times": {"this_property": ["Our DFT code, r²SCAN single point with Bader charges (10 atoms, 360 k-points): 74 s on 4 vCPUs (Intel Xeon)."]}}